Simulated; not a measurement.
{"material": "amorphous Ge₅₀Te₃₀Se₂₀", "nominal_atomic_percent": {"Ge": 50.0, "Se": 20.0, "Te": 30.0}, "how_its_cells_were_made": "A learned potential (a NEP) cooled 6 melts of about 100 atoms (starting temperature 1200 K) at 0.7 K/ps, under 0.3 GPa, and another, PET-MAD, annealed them. VASP, in r²SCAN+rVV10 without spin, then relaxed each glass's atoms and volume at 0 K. The melts were cooled under a load, which was chosen to bring six trial glasses near their measured densities. So fast a quench leaves more disorder than a real glass has, and the composition may really crystallise or unmix.", "cell": "Number 6 of 6. One cell's values scatter about the glass's.", "atoms_in_the_cell": {"Ge": 50, "Se": 20, "Te": 30}, "structure": {"method": "A learned potential's quench, last relaxed in r²SCAN+rVV10 by our DFT code.", "cubic_cell_side_angstrom": 14.174, "positions_angstrom": {"Ge": [[5.32, 8.69, 8.84], [1.61, 11.29, 2.57], [12.05, 6.1, 3.64], [3.88, 13.69, 8.7], [8.6, 12.46, 12.78], [6.78, 10.41, 10.03], [13.31, 2.11, 1.86], [12.85, 12.61, 0.42], [11.49, 11.23, 10.85], [11.58, 6.77, 13.18], [10.42, 11.71, 8.55], [3.02, 12.94, 13.4], [3.11, 7.44, 12.48], [11.41, 13.67, 7.38], [5.81, 13.96, 0.98], [5.8, 5.26, 12.76], [12.83, 10.1, 0.72], [12.81, 5.45, 7.55], [2.93, 11.83, 5.92], [1.23, 5.23, 2.28], [6.9, 2.35, 6.73], [11.93, 2.04, 4.3], [6.72, 13.77, 11.74], [4.58, 9.42, 1.16], [10.44, 8.05, 3.3], [4.15, 5.52, 9.26], [7.65, 9.83, 5.07], [10.45, 9.74, 7.06], [10.96, 5.39, 9.38], [13.15, 2.9, 7.92], [13.88, 13.69, 7.12], [1.37, 7.92, 6.22], [0.27, 6.85, 3.96], [0.53, 13.3, 13.02], [6.03, 1.64, 13.05], [9.1, 3.75, 12.53], [1.33, 14.11, 9.0], [3.34, 7.81, 4.63], [7.96, 12.04, 8.58], [11.56, 0.46, 13.75], [12.96, 8.55, 9.54], [6.24, 0.07, 5.59], [4.19, 4.34, 5.13], [7.52, 11.68, 2.65], [9.42, 2.8, 7.3], [7.84, 5.72, 5.57], [2.23, 7.19, 8.55], [9.03, 4.78, 1.72], [1.49, 7.68, 0.23], [2.75, 2.42, 0.23]], "Se": [[11.22, 1.49, 8.77], [1.3, 2.89, 2.84], [12.31, 8.3, 7.06], [0.17, 6.38, 9.67], [6.93, 3.53, 4.57], [11.55, 5.13, 1.53], [6.16, 6.67, 9.94], [8.36, 8.64, 7.24], [6.12, 11.37, 0.61], [3.54, 11.29, 8.11], [6.98, 14.14, 3.22], [5.28, 8.08, 13.31], [2.5, 10.55, 0.32], [0.65, 5.33, 14.17], [10.83, 7.54, 10.51], [6.84, 11.93, 6.4], [13.89, 9.47, 2.74], [13.91, 1.68, 5.89], [7.07, 3.22, 11.33], [8.76, 4.67, 8.72]], "Te": [[3.82, 6.0, 2.58], [3.55, 0.25, 5.78], [10.24, 0.11, 5.16], [8.77, 10.03, 11.75], [11.47, 3.81, 11.48], [2.9, 9.04, 10.39], [0.14, 12.3, 10.57], [5.19, 3.67, 0.9], [8.65, 6.14, 13.52], [4.06, 10.34, 4.02], [5.02, 11.88, 11.29], [13.98, 1.65, 13.18], [9.34, 1.99, 0.29], [0.94, 2.46, 9.55], [10.88, 4.43, 5.39], [13.81, 8.86, 12.81], [10.56, 13.75, 11.48], [0.32, 11.56, 5.77], [3.63, 1.36, 11.91], [5.21, 6.66, 6.17], [4.55, 3.19, 7.97], [10.48, 8.88, 0.76], [3.24, 0.04, 1.65], [7.97, 7.08, 3.12], [9.55, 12.6, 1.08], [3.22, 4.89, 11.71], [10.34, 10.48, 4.5], [1.37, 5.17, 5.92], [7.54, 0.31, 9.33], [13.68, 13.65, 2.65]]}}, "density": {"method": "The volume that VASP's r²SCAN+rVV10 gave after the learned potential's quench.", "known_error": "It was about 4% under the measured density in 32 chalcogenide glasses and films.", "g_per_cm3": 5.27}, "thermal_conductivity": {"method": "Calculated by the harmonic theory of Allen and Feldman, in r²SCAN+rVV10 without spin, by our plane-wave PAW DFT code. That relaxed the cell's atoms again at its volume, to 0.003 eV/Å, and found its force constants by perturbation theory, at 300 eV and Γ. They were interpolated to 4×4×4 wavevectors. The long-ranged forces of the Born charges are left out in this cell, where the filled and empty levels at that k-point, which may be a defect's, lie within 0.5 eV, and the levels there are smeared by 0.05 eV. A mode's diffusivity sums its couplings to the others by the heat flux, and we gave that sum's delta function a Gaussian's standard deviation of 0.34 meV, which is four spacings of the lower half of the modes. The modes have Bose–Einstein statistics, and the structure is frozen at every temperature. Anharmonicity, the long free paths of sound waves, any electrons' heat and a film's interfaces are left out.", "known_error": "It usually reads low, and it failed its check on changes. For about 35 chalcogenide glasses and films at room temperature, it gave a median of about 0.75 of the measured value, and 0.6 to 1.15 for eight in ten. Most bulk selenides read about 0.7, as did Ge₂Sb₂Te₅, the best-measured film, while one laboratory's films and two Te-rich glasses mostly read high. It followed the changes among bulk Ge–Ga–Se glasses, but among like tellurides it did worse than assuming none. Other temperatures are unchecked, and many such glasses soften or crystallise below 600 K.", "at_300_k_w_per_m_k": 0.198, "along_x_y_and_z_at_300_k_w_per_m_k": [0.195, 0.202, 0.198], "by_temperature_w_per_m_k": {"100 K": 0.181, "150 K": 0.191, "200 K": 0.195, "250 K": 0.197, "300 K": 0.198, "400 K": 0.199, "500 K": 0.2, "600 K": 0.2}}, "run_times": ["r²SCAN+rVV10 relaxation, perturbation theory and Allen–Feldman sums in our DFT code (100 atoms): 953 s on 16 vCPUs (AMD EPYC)."]}